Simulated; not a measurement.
{"formula": "Y5Se", "space_group": "Cm", "property": "orbital make-up of the electronic states", "method": {"name": "r²SCAN, with Löwdin's projections of the states", "program": "our DFT code", "known_error": "In our tests on 61 crystals, our DFT code and VASP agreed within 0.05 eV on a centre and 1 point on a share nine times in ten, but another choice of orbitals often changes a share by 10 to 60% of itself, and typically moves a centre by 0.1 eV, or by 0.3 for an early metal's d and 0.7 for a metal's p."}, "notes": ["Our DFT code projects the states on free atoms' orbitals, made orthogonal by Löwdin's method, and our own script averages over energy, so counts and shares are approximate.", "A shell's centre is the mean energy of the middle 80% of its filled states, over all its element's atoms, and its marks are the means around their 10% and 90% points. Its count includes its share of the bonds, so a formally empty shell has one too.", "Energies are from the Fermi level, and states are counted down to −17 eV. A shell may have gaps between its marks, so its centre is a mean and needn't be a level. Weight in a distant band can pull a mark far out, and the centre too.", "Densities of states are of both spins, and are converged to about 5%, except beside narrow peaks and in dips. Those at the Fermi level are averaged over about 0.1 eV, so beside a steep edge they take in its tail.", "The rest of the states lies in shells that aren't named, such as most elements' outer s, or in no orbital, as between the atoms. Most metals' empty p shells aren't projected on, so their neighbours' counts and shares take in part of that weight.", "The d shell of Y is wide enough to take in part of the neighbours' states, so its weight in the filled states and at the Fermi level can be too high.", "These states are calculated without spin–orbit coupling, which would split Se 4p.", "The remaining notes are on the crystal's structure and ground state.", "r²SCAN can give a metal moments that are too large, or that the real one lacks, and can choose the wrong order."], "structure": {"cell": {"a": 11.842, "b": 3.705, "c": 8.557, "beta": 101.64}, "sites": [["Y", "2a", 0, 0, 0], ["Y", "2a", 0.0677, 0, 0.419], ["Y", "2a", 0.2976, 0, 0.1814], ["Y", "2a", 0.4021, 0, 0.6597], ["Y", "2a", 0.6931, 0, 0.7902], ["Se", "2a", 0.7669, 0, 0.4411]], "relaxed_in": "r²SCAN", "starting_structure": "a calculated one from the Alexandria database"}, "values": {"filled_shells": {"Y 4d": {"electrons_per_atom": 2.0, "centre_eV": -1.12, "lower_mark_eV": -4.0, "upper_mark_eV": -0.2}, "Se 4p": {"electrons_per_atom": 4.6, "centre_eV": -4.75, "lower_mark_eV": -5.5, "upper_mark_eV": -3.0}}, "states_at_the_fermi_level_per_eV_per_atom": 0.64, "mean_states_per_eV_per_atom_in_ranges_from_the_fermi_level": {"−1.5 to 0 eV": 1.04, "−0.3 to 0 eV": 0.83, "0 to 0.3 eV": 0.6, "0 to 1.5 eV": 1.11}, "shares_at_the_fermi_level_percent": {"Y 4d": 88, "Se 4p": 1, "the rest": 11}, "states_at_the_fermi_level_per_eV_per_atom_of_its_element": {"Y 4d": 0.68, "Se 4p": 0.049}}, "ground_state": {"method": "r²SCAN", "program": "our DFT code", "energy_above_hull_meV_per_atom": 121, "magnetic_order": "ferromagnetic"}, "notes_on_the_results": {"notes": ["Within 1.5 eV of the Fermi level the density of states, per eV and atom and averaged over about 0.1 eV, is highest (1.46) at the upper end of that range. Within 1.5 eV of the Fermi level it is lowest (0.59) at +0.10 eV."]}, "run_times": {"this_property": ["Our DFT code, r²SCAN single point with density of states (6 atoms, 500 k-points, 2,888-point k-mesh for the density of states, spin-polarised): 2.4 min on 16 vCPUs (AMD EPYC)."]}}